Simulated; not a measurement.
{"formula": "NaHfO(AsO4)", "space_group": "C2/c", "property": "refractive index and optical absorption", "method": {"name": "r²SCAN by independent particles, moved to HSE06's gap, without excitons, local fields, phonons or spin–orbit coupling", "program": "dft", "known_error": "In our tests on 54 crystals with direct gaps over 1.2 eV, it missed the refractive index measured below the gap by 3% on average, while Abbe numbers were about a quarter too high, and absorption near the edge was often only half the measured."}, "notes": ["The remaining notes are on the crystal's structure and ground state.", "The gap in r²SCAN is typically 20 to 30% too narrow, by our tests."], "structure": {"cell": {"a": 6.979, "b": 8.991, "c": 7.497, "beta": 114.52}, "sites": [["Na", "4e", 0, 0.3248, 0.25], ["Hf", "4a", 0, 0, 0], ["As", "4e", 0, 0.6771, 0.25], ["O", "4e", 0, 0.0752, 0.25], ["O", "8f", 0.0991, 0.2161, 0.6228], ["O", "8f", 0.1818, 0.4375, 0.9094]], "relaxed_in": "r²SCAN", "starting_structure": "a calculated one from the Alexandria database"}, "values": {"refractive_index_at_long_wavelengths": 1.77, "electronic_permittivity": 3.14, "refractive_index_at_589_nm": 1.8, "refractive_index_at_589_nm_by_polarisation": {"nearly perpendicular to the bc plane": 1.74, "along b": 1.77, "at 3° from c": 1.87}, "birefringence_at_long_wavelengths": 0.117, "birefringence_at_589_nm": 0.127, "abbe_number": 46, "onset_of_direct_absorption_at_1_per_μm_eV": 5.36, "onset_above_band_gap_eV": 0.35, "onset_of_direct_absorption_at_10_per_μm_eV": 6.54, "direct_absorption_at_589_nm_per_μm": 0, "efficiency_of_an_ideal_solar_cell_0.5_μm_thick_by_direct_absorption_percent": 0.0}, "ground_state": {"method": "r²SCAN", "program": "dft", "energy_above_hull_meV_per_atom": 0, "magnetic_order": "none"}, "notes_on_the_results": {"notes": ["Every transition is moved up by 1.19 eV, which makes the least direct gap 5.01 eV, as in HSE06. That is also its band gap.", "The transition across r²SCAN's least direct gap, at Γ, is weak: its Kane energy 2|p|²/m is 0.26 eV, as a mean over polarisations. The first transition at that point whose mean Kane energy is 1 eV or more lies 1.80 eV higher.", "Direct absorption that is under 1 per μm, but can still matter in a thick piece, begins at the least direct gap of 5.01 eV.", "Some polarisation reaches 1 per μm at 5.30 eV, and at 6.11 eV all of them do, a spread of 0.81 eV. The first polarisation lies perpendicular to the ab plane and the last at 9° from a, 80° apart.", "Up to 12 eV, the mean ε₂, smoothed by 0.1 eV, has peaks of 3.9 at 7.7 eV, 4.0 at 8.7 eV and 3.1 at 11.1 eV.", "The onsets share the error of HSE06's gap. In our tests on crystals other than halides to which it gave 4 to 6 eV, HSE06 missed 14 measured band gaps by 0.4 eV on average, nearly always too narrow, and 28 edges of absorption by as much, either way."]}, "run_times": {"this_property": ["HSE06 single point with band energies (16 atoms, 30 k-points, bands at 3 k-points): 32 s on 16 vCPUs (Intel Xeon).", "r²SCAN single point with independent-particle optics (16 atoms, 100 k-points, 137 bands, k·p interpolation between the k-points): 80 s on 4 vCPUs (Intel Xeon).", "r²SCAN single point with independent-particle optics (16 atoms, 100 k-points, 1 k-point for the optics, 38 empty bands): 34 s on 4 vCPUs (Intel Xeon).", "Together these used 16 vCPU-minutes."]}}